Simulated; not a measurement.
{"formula": "BaGaBi2", "space_group": "P4/mmm", "property": "orbital make-up of the electronic states", "method": {"name": "r²SCAN+rVV10, with Löwdin's projections of the states", "program": "our DFT code", "known_error": "In our tests on 61 crystals, our DFT code and VASP agreed within 0.05 eV on a centre and 1 point on a share nine times in ten, but another choice of orbitals often changes a share by 10 to 60% of itself, and typically moves a centre by 0.1 eV, or by 0.3 for an early metal's d and 0.7 for a metal's p."}, "notes": ["Our DFT code projects the states on free atoms' orbitals, made orthogonal by Löwdin's method, and our own script averages over energy, so counts and shares are approximate.", "A shell's centre is the mean energy of the middle 80% of its filled states, over all its element's atoms, and its marks are the means around their 10% and 90% points. Its count includes its share of the bonds, so a formally empty shell has one too.", "Energies are from the Fermi level, and states are counted down to −17 eV. A shell may have gaps between its marks, so its centre is a mean and needn't be a level. Weight in a distant band can pull a mark far out, and the centre too.", "Densities of states are of both spins, and are converged to about 5%, except beside narrow peaks and in dips. Those at the Fermi level are averaged over about 0.1 eV, so beside a steep edge they take in its tail.", "The rest of the states lies in shells that aren't named, such as most elements' outer s, or in no orbital, as between the atoms. Most metals' empty p shells aren't projected on, so their neighbours' counts and shares take in part of that weight.", "The empty d shell of Ba is projected on for the shares, and not for the counts.", "The d shell of Ba is wide enough to take in part of the neighbours' states, so its weight at the Fermi level can be too high.", "These states are calculated without spin–orbit coupling, which would split Ba 5p and Bi 6p."], "caution": "The crystal's structure or ground state is in some doubt; see the notes after the results.", "values": {"filled_shells": {"Ba 5p": {"electrons_per_atom": 5.9, "centre_eV": -13.62, "lower_mark_eV": -13.8, "upper_mark_eV": -12.3}, "Ga 4s": {"electrons_per_atom": 1.8, "centre_eV": -5.42, "lower_mark_eV": -6.4, "upper_mark_eV": -1.5}, "Ga 4p": {"electrons_per_atom": 1.7, "centre_eV": null, "lower_mark_eV": null, "upper_mark_eV": -0.6}, "Bi 6s": {"electrons_per_atom": 1.8, "centre_eV": -10.63, "lower_mark_eV": -12.1, "upper_mark_eV": -7.7}, "Bi 6p": {"electrons_per_atom": 3.5, "centre_eV": -2.2, "lower_mark_eV": -5.6, "upper_mark_eV": -0.6}}, "states_at_the_fermi_level_per_eV_per_atom": 0.4, "mean_states_per_eV_per_atom_in_ranges_from_the_fermi_level": {"−1.5 to 0 eV": 0.49, "−0.3 to 0 eV": 0.42, "0 to 0.3 eV": 0.44, "0 to 1.5 eV": 0.54}, "shares_at_the_fermi_level_percent": {"Bi 6p": 55, "Ga 4p": 17, "Ba 5d": 17, "Bi 6s": 4, "Ga 4s": 3, "the rest": 3}, "states_at_the_fermi_level_per_eV_per_atom_of_its_element": {"Ba 5d": 0.27, "Ga 4s": 0.046, "Ga 4p": 0.28, "Bi 6s": 0.031, "Bi 6p": 0.44}}, "structure": {"cell": {"a": 4.926, "c": 5.139}, "sites": [["Ba", "1a", 0, 0, 0], ["Ga", "1c", 0.5, 0.5, 0], ["Bi", "2e", 0, 0.5, 0.5]], "relaxed_in": "r²SCAN+rVV10", "starting_structure": "a calculated one from the Alexandria database"}, "ground_state": {"method": "r²SCAN+rVV10", "program": "our DFT code", "energy_above_hull_meV_per_atom": 182, "magnetic_order": "none"}, "notes_on_the_results": {"notes": ["Part of Ga 4p lies far down, among the s bands, which pull its lower mark down to −10.6 eV, and can pull its centre too, which comes out at −2.67 eV, so neither is given as a value.", "Within 1.5 eV of the Fermi level the density of states, per eV and atom and averaged over about 0.1 eV, is highest (0.82) at the lower end of that range. Within 1.5 eV of the Fermi level it is lowest (0.38) at −0.70 eV.", "The remaining notes are on the crystal's structure and ground state.", "Another structure of this formula, one from Alexandria in space group C2/c, lies 130 meV per atom below the crystal.", "Spin–orbit coupling takes the ground state's density of states at the Fermi level from 0.40 to 0.32 per eV per atom."]}, "run_times": {"this_property": ["Our DFT code, r²SCAN+rVV10 single point with density of states, 2 runs (4 atoms, 7×7×7 k-mesh, 13×13×13 k-mesh for the density of states): 21 to 39 s each on 4 vCPUs (Intel Xeon).", "Of these, the runs added for the analysis of the shells (methods run: r²SCAN+rVV10) used 2.6 vCPU-minutes.", "Of these, the runs added for the analysis of the Fermi level (methods run: r²SCAN+rVV10) used 84 vCPU-seconds.", "A calculation may also rest on runs that weren't added for it."]}}